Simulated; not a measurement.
{"formula": "HfTiCu2Si4", "space_group": "P4mm", "property": "relaxed structure and formation energy", "method": {"name": "r²SCAN", "program": "dft", "known_error": "On alloys and other crystals with few anions or none in our tests, it missed measured formation enthalpies by 0.05 eV per atom and volumes by 1.5% on average. Its competing phases and elements may have used any of our builds. Put on one zero, their energies agreed within 0.13 meV per atom in nine of ten, but about one magnetic run in fifty ended in another state."}, "notes": ["A learned potential took the relaxation's first steps, and DFT finished it. No distortion of lower symmetry was looked for, except any that an order of spins or orbitals brings, so the crystal may be unstable against one.", "The values with spin–orbit coupling rest on a further run, with no atom moved. All the others leave it out.", "The hull is built from a list of measured and predicted phases of these elements, in the same method. Most of those were relaxed by a learned potential and then loosely by DFT, which in a few left the potential's cell as it was.", "In our tests the cohesive energies of 22 transition metals missed by 0.4 eV per atom on average, and a compound carries its elements' errors in proportion.", "The states at the Fermi level are averaged over about 0.1 eV.", "A label such as Si1 counts that element's sites, in the structure's order.", "The formation energy is relative to hcp Hf, ω-Ti (lower in r²SCAN than its usual form), fcc Cu and diamond Si.", "The TiSi₂ in the mixture lies 23 meV per atom below its usual form, which is in space group Fddd (COD 1532210).", "Our list of phases has no other structure of this formula, so none was compared."], "values": {"formation_energy_eV_per_atom": -0.451, "energy_above_hull_meV_per_atom": 14, "cohesive_energy_eV_per_atom": 5.14, "band_gap_eV": 0.0, "states_at_fermi_level_per_eV_per_atom": 0.41, "unenhanced_sommerfeld_coefficient_mJ_per_K2_per_mol_of_atoms": 0.96, "density_g_per_cm3": 6.75, "volume_Å3_per_atom": 14.32, "magnetic_order": "none", "formation_energy_with_spin_orbit_eV_per_atom": -0.45, "band_gap_with_spin_orbit_eV": 0.0, "states_at_fermi_level_with_spin_orbit_per_eV_per_atom": 0.41, "dimensions_of_bonding": 3, "is_polar": true, "nearest_neighbours_Å": {"Cu–Si": 2.38, "Si–Si": 2.56, "Ti–Si": 2.64, "Hf–Si": 2.71}, "neighbours": {"Hf": "8 Si (4 at 2.71 and 4 at 2.79 Å) and 4 Cu at 3.04 Å", "Ti": "8 Si (4 at 2.64 and 4 at 2.66 Å) and 4 Cu at 2.88 Å [distorted cuboctahedron]", "Cu": "4 Si (2 at 2.38 and 2 at 2.40 Å), 4 Cu at 2.56 Å, 2 Ti at 2.88 Å and 2 Hf at 3.04 Å [cuboctahedron]", "Si1": "4 Cu at 2.40 Å and 4 Ti at 2.64 Å", "Si2": "4 Cu at 2.38 Å and 4 Hf at 2.71 Å", "Si3": "4 Si at 2.56 Å, 2 Ti at 2.66 Å and 2 Hf at 2.79 Å"}, "shortest_distances_of_other_pairs_Å": {"Hf–Hf": 3.62, "Ti–Ti": 3.62}, "lowest_mixture_of_other_formulas": [{"formula": "Hf3Cu4Si6", "space_group": "I4/mmm", "share_of_atoms": 0.406, "formation_energy_eV_per_atom": -0.461, "structure_is_by_analogy": true}, {"formula": "TiSi2", "space_group": "Cmcm", "share_of_atoms": 0.375, "formation_energy_eV_per_atom": -0.547, "structure_is_from": "the Materials Project"}, {"formula": "HfCu4Si2", "space_group": "P4_2/mnm", "share_of_atoms": 0.219, "formation_energy_eV_per_atom": -0.333, "structure_is_from": "Alexandria"}], "energy_above_that_mixture_meV_per_atom": 14}, "structure": {"cell": {"a": 3.617, "c": 8.756}, "sites": [["Hf", "1a", 0, 0, 0], ["Ti", "1b", 0.5, 0.5, 0.4655], ["Cu", "2c", 0.5, 0, 0.7212], ["Si", "1a", 0, 0, 0.5408], ["Si", "1b", 0.5, 0.5, 0.8981], ["Si", "2c", 0.5, 0, 0.2421]], "relaxed_in": "r²SCAN", "before_relaxation": {"source": "a calculated one from the Open Quantum Materials Database", "space_group": "P4mm", "cell": {"a": 3.626, "c": 8.769}, "sites": [["Hf", "1a", 0, 0, 0], ["Ti", "1b", 0.5, 0.5, 0.4639], ["Cu", "2c", 0.5, 0, 0.7209], ["Si", "1a", 0, 0, 0.5358], ["Si", "1b", 0.5, 0.5, 0.9018], ["Si", "2c", 0.5, 0, 0.2417]]}}, "notes_on_the_results": {"notes": ["No lower state came from starting with parallel or opposed spins."]}, "run_times": {"relaxation_and_ground_state": ["The learned potential PET-MAD, first guess at the structure, which DFT may not use (8 atoms): 13 s on 4 vCPUs (Intel Xeon).", "r²SCAN single point, 11 runs: from 10 s (8 atoms, 294 k-points, light settings) to 38 s (16 atoms, 144 k-points, spin-polarised, light settings) on 4 vCPUs (AMD EPYC), summing to 3.5 min.", "r²SCAN single point (16 atoms, 144 k-points, spin-polarised, light settings): 17 s on 16 vCPUs (AMD EPYC).", "r²SCAN relaxation (8 atoms, 300 k-points, 5 steps): 18 s on 4 vCPUs (AMD EPYC).", "r²SCAN relaxation (8 atoms, 768 k-points, 5 steps): 16 s on 16 vCPUs (AMD EPYC).", "r²SCAN single point with band energies (8 atoms, 384 k-points, bands at 186 k-points): 25 s on 4 vCPUs (AMD EPYC).", "r²SCAN single point with density of states (8 atoms, 216 k-points, 1,728-point k-mesh for the density of states): 24 s on 4 vCPUs (AMD EPYC).", "r²SCAN+SOC single point with density of states (8 atoms, 216 k-points, 1,728-point k-mesh for the density of states): 22 s on 16 vCPUs (AMD EPYC).", "Together these used 34 vCPU-minutes."]}}